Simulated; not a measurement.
{"formula": "Ca2YSbO6", "space_group": "R-3", "property": "surface energy and band edges", "of": {"face": "(1 0 -1 1)", "termination": "half a plane of Y, with O at 0.78 Å beneath it as cut"}, "method": {"name": "r²SCAN on a slab", "program": "dft"}, "notes": ["The cut leaves half of one plane on each side, and a face that ends in a whole plane can have very different values.", "The slab is bare and stoichiometric. A learned potential (PET-OMat) chose its cut and starting positions, from which r²SCAN relaxed it, with its middle held.", "The values leave out spin–orbit coupling.", "The remaining notes are on the crystal's structure and ground state.", "The gap in r²SCAN is typically 20 to 30% too narrow, by our tests."], "caution": "Some of these results are doubtful; see the notes after them.", "structure": {"cell": {"a": 5.765, "c": 13.951}, "sites": [["Ca", "6c", 0, 0, 0.2703], ["Y", "3a", 0, 0, 0], ["Sb", "3b", 0, 0, 0.5], ["O", "18f", 0.0331, 0.416, 0.2506]], "relaxed_in": "r²SCAN", "starting_structure": "a calculated one, made by putting other elements into a structure from the Materials Project or the Crystallography Open Database and relaxing it with the learned potential PET-OMat", "slab": {"atoms": 100, "thickness_A": 23.5, "surface_cell": {"a": 5.72, "b": 9.96, "gamma": 90.5}}}, "values": {"surface_energy_J_per_m2": null, "ionisation_energy_eV": null, "electron_affinity_eV": null}, "ground_state": {"method": "r²SCAN", "program": "dft", "energy_above_hull_meV_per_atom": 26, "magnetic_order": "none"}, "notes_on_the_results": {"notes": ["More than 3.5 Å below the face, neighbouring atoms move 0.6 Å against each other as the slab relaxes, so it may no longer be a piece of this crystal. So its figures are unreliable, and none is given as a value.", "The cut breaks 10.5 Y–O (2.24 Å) and 7.0 Ca–O (2.33 Å) bonds per nm², besides 7.0 Ca–O (3.25 Å) contacts, for the two new faces together.", "The remaining notes are on the crystal's structure and ground state.", "The crystal lies 26 meV per atom above another structure of this formula, one from our own calculations in space group P2_1/c."], "on_the_method": {"known_error": "None applies, since it gives no value."}}, "run_times": {"this_property": ["The learned potential PET-OMat, first guess at the structure, which DFT may not use (10 atoms): 7 s on 4 vCPUs (AMD EPYC).", "The learned potential PET-OMat, screening and relaxations of candidate slabs, 3 runs (at most 128 atoms): from 93 s (1 face) to 10 min (14 faces) on 16 vCPUs (Intel Xeon), summing to 14 min.", "r²SCAN relaxation in a fixed cell, 2 runs (cell with vacuum): 3 s (40 atoms, 6 k-points, 5 steps) and 4 s (30 atoms, 9 k-points, 6 steps) on one H100 GPU.", "r²SCAN single point (40 atoms, 12 k-points, cell with vacuum): 16 s on 16 vCPUs (AMD EPYC).", "r²SCAN single point, 3 runs: from 7 s (10 atoms, 96 k-points) to 28 s (30 atoms, 16 k-points, cell with vacuum) on 4 vCPUs (AMD EPYC), summing to 44 s.", "r²SCAN relaxation in a fixed cell, 4 runs (cell with vacuum): from 48 s (50 atoms, 9 k-points, 6 steps) to 2.6 min (100 atoms, 6 k-points, 14 steps) on 16 vCPUs (Intel Xeon), summing to 5.8 min.", "r²SCAN single point, 10 runs: from 16 s (40 atoms, 6 k-points, cell with vacuum) to 4.7 min (50 atoms, 100 k-points, cell with vacuum) on 16 vCPUs (Intel Xeon), summing to 11 min.", "r²SCAN single point, 2 runs: 12 s (10 atoms, 96 k-points) and 47 s (30 atoms, 9 k-points, cell with vacuum) on 4 vCPUs (Intel Xeon).", "r²SCAN single point with band energies, 3 runs (cell with vacuum): from 1.7 min (60 atoms, 12 k-points, bands at 29 k-points) to 3.6 min (100 atoms, 12 k-points, bands at 22 k-points) on 16 vCPUs (Intel Xeon), summing to 8.2 min.", "r²SCAN single point with band energies, 2 runs (10 atoms, bands at 1 k-point): 7 s (50 k-points) and 7 s (4×4×4 k-mesh) on 4 vCPUs (Intel Xeon).", "HSE06 single point with band energies (10 atoms, 50 k-points, bands at 3 k-points): 9 s on 16 vCPUs (AMD EPYC).", "HSE06 single point, 2 runs (cell with vacuum): 68 s (30 atoms, 9 k-points) and 77 s (40 atoms, 6 k-points) on 16 vCPUs (Intel Xeon).", "Together these used 11 vCPU-hours and 7 s of an H100.", "These runs were for 4 cuts of its faces together."]}}